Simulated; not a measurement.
{"formula": "Ta2InB", "space_group": "P6_3/mmc", "property": "Bader charges", "method": {"name": "r²SCAN, with Bader's analysis of the density", "program": "our DFT code", "known_error": "In our tests on over 100 crystals, our DFT code's and VASP's mean charges of an element differed by 0.01 e in the median, and by about 0.3 e at most, in perchlorates, where our DFT code's match a calculation with all the electrons."}, "notes": ["A Bader charge is not an oxidation state: in a salt it's usually smaller, and in an alloy it also counts how the atoms share the space.", "Our own script averages the atoms' charges, and gives any maximum of the density on a bond between two like atoms of a non-metal or metalloid to those atoms.", "Electrons between the atoms, as in an electride, count as an atom's unless the density has a maximum there.", "The values leave out spin–orbit coupling."], "structure": {"cell": {"a": 3.209, "c": 14.545}, "sites": [["Ta", "4f", "1/3", "2/3", 0.5849], ["In", "2c", "1/3", "2/3", 0.25], ["B", "2a", 0, 0, 0]], "relaxed_in": "r²SCAN", "starting_structure": "a calculated one from the Open Quantum Materials Database"}, "values": {"mean_charges_e": {"Ta": 1.18, "In": -0.53, "B": -1.82}, "mean_basin_volumes_Å3": {"Ta": 15.0, "In": 22.9, "B": 11.9}}, "ground_state": {"method": "r²SCAN", "program": "our DFT code", "energy_above_hull_meV_per_atom": 7, "magnetic_order": "none"}, "run_times": {"this_property": ["Our DFT code, r²SCAN single point with Bader charges (8 atoms, 900 k-points): 28 s on 4 vCPUs (AMD EPYC)."]}}